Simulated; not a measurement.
{"formula": "SnSe", "space_group": "Pnma", "property": "the volume at which its energy is least, and the bulk modulus", "method": {"name": "AFQMC on the volume, starting from the crystal as relaxed in r²SCAN+rVV10", "program": "Our DFT code; VASP 6.6.1", "by_quantity": ["bulk modulus: AFQMC, under hydrostatic pressure; in a supercell of 16 atoms, carried to the infinite crystal by the RPA", "volume: AFQMC; in a supercell of 16 atoms, carried to the infinite crystal by the RPA"], "in_general": "Auxiliary-field quantum Monte Carlo (AFQMC), without a constraint, in a supercell of up to 168 electrons, carried to the infinite crystal by Hartree–Fock and the random-phase approximation (RPA). It takes three volumes, without vibrations. For twelve simple crystals its volumes lay 0.9% above the measurements in Goldzak et al. (2022) on average, and r²SCAN's 1.2%. Its bulk moduli missed by 2% (at most 8%), and r²SCAN's by 3%. Our DFT code does the random walk, with harder atomic datasets than a ground state's, at their own cutoff. VASP gives Hartree–Fock and the RPA. Our own scripts choose the supercells, extrapolate in the basis and the k-mesh, and add the parts.", "caveats": ["Our DFT code calculated the energy by auxiliary-field quantum Monte Carlo (AFQMC) at 24.59, 27.18 and 30.04 Å³ per atom, in a supercell of 16 atoms at one k-point, with a basis made from PBEsol's orbitals. VASP carried it to the infinite crystal by the random-phase approximation (RPA) on Hartree–Fock orbitals. The cell's shape changes as it does under a slight pressure in r²SCAN+rVV10. At each volume, r²SCAN+rVV10 relaxed the atoms.", "The errors are judged from the walk's noise, and from our tests on other crystals against measurements and in larger supercells."]}, "notes": ["Our DFT code calculated the energy by auxiliary-field quantum Monte Carlo (AFQMC) at 24.59, 27.18 and 30.04 Å³ per atom, in a supercell of 16 atoms at one k-point, with a basis made from PBEsol's orbitals. VASP carried it to the infinite crystal by the random-phase approximation (RPA) on Hartree–Fock orbitals. The cell's shape changes as it does under a slight pressure in r²SCAN+rVV10. At each volume, r²SCAN+rVV10 relaxed the atoms.", "The errors are judged from the walk's noise, and from our tests on other crystals against measurements and in larger supercells. The curve's shape is r²SCAN+rVV10's: the volume takes only its slope from AFQMC, and the bulk modulus its curvature too."], "values": {"volume_by_AFQMC_in_Å³_per_atom": 26.95, "correction_by_AFQMC_to_the_volume_in_%": -0.8, "bulk_modulus_by_AFQMC_in_GPa": 36}, "structure": {"cell": {"a": 11.528, "b": 4.121, "c": 4.576}, "sites": [["Sn", "4c", 0.1179, 0.25, 0.1161], ["Se", "4c", 0.3536, 0.25, 0.0145]], "relaxed_in": "r²SCAN+rVV10", "starting_structure": "a calculated one from the Materials Project"}, "notes_on_the_results": {"notes": ["Volume by AFQMC: 26.95 ± 0.33 Å³ per atom, with the atoms at rest, which is 0.8% smaller than r²SCAN+rVV10's 27.18. The difference is no more than the error, so it doesn't settle which volume is the larger.", "Bulk modulus by AFQMC: 36 ± 4 GPa, at that volume. On the same path r²SCAN+rVV10 gives 28 GPa, at its own volume.", "From the smallest volume to the largest, AFQMC's energy changes by 0 meV per atom, and r²SCAN+rVV10's by −9. Of AFQMC's, Hartree–Fock gives −273, the RPA's correlation 260 and the walk 13.", "Found in the same way, and set against r²SCAN+rVV10's, the volume with Hartree–Fock alone is far over 5% larger, and with the RPA on Hartree–Fock orbitals it is about the same."], "on_the_method": {"uncertainty_of_the_calculation": {"bulk modulus": "4.0 GPa", "volume": "0.33 Å³ per atom"}}}, "run_times": {"this_calculation": ["Our DFT code, PBEsol ground state (8 atoms, 18 k-points): 13 s on 4 vCPUs (Intel Xeon).", "Our DFT code, r²SCAN+rVV10 relaxation in a fixed cell, 6 runs (8 atoms, 192 k-points): from 21 s (1 step) to 88 s (5 steps) on 16 vCPUs (Intel Xeon), summing to 3.9 min.", "Our DFT code, free-projection AFQMC energy with its PBEsol orbitals, 3 runs (16 atoms, 1 k-point, 80 correlated electrons, 260 orbitals): from 18 min to 43 min (both of those: statistical error of 0.5 meV per atom) on 32 vCPUs, summing to 85 min."]}}